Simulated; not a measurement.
{"formula": "Ni12SnSb3", "space_group": "P4/mmm", "property": "electric field gradients and quadrupole couplings", "method": {"name": "r²SCAN", "program": "our DFT code", "known_error": "In our tests on 74 crystals, 83 quadrupole couplings of various elements lay typically 10% from the measured ones, and within 25% four times in five, though small ones can be far off."}, "notes": ["The gradients are for atoms at rest. Vzz is the tensor's principal value of largest size. A coupling is the size of eQVzz/h, for the isotope's tabulated quadrupole moment Q (Stone, IAEA, INDC(NDS)-0833, 2021). A site's number counts its element's sites in the structure's order.", "Spin–orbit coupling is left out, which can move the gradients at and beside Sn and Sb. In our tests it moved some heavy elements' by next to nothing, and Bi's in Bi₂Se₃ by over half."], "caution": "Some of these results are doubtful; see the notes after them.", "structure": {"cell": {"a": 3.69, "c": 14.761}, "sites": [["Ni", "1a", 0, 0, 0], ["Ni", "1b", 0, 0, 0.5], ["Ni", "2g", 0, 0, 0.2513], ["Ni", "4i", 0, 0.5, 0.126], ["Ni", "4i", 0, 0.5, 0.3751], ["Sn", "1c", 0.5, 0.5, 0], ["Sb", "1d", 0.5, 0.5, 0.5], ["Sb", "2h", 0.5, 0.5, 0.2493]], "relaxed_in": "r²SCAN", "starting_structure": "a calculated one from the Alexandria database"}, "values": {"sites": {"Ni1": {"Vzz_1e21_V_per_m2": -4.39, "asymmetry": 0.0, "isotope": "61Ni", "quadrupole_coupling_size_MHz": 17.2, "highest_NQR_line_MHz": 8.6}, "Ni2": {"Vzz_1e21_V_per_m2": -5.4, "asymmetry": 0.0, "isotope": "61Ni", "quadrupole_coupling_size_MHz": 21.1, "highest_NQR_line_MHz": 10.6}, "Ni3": {"Vzz_1e21_V_per_m2": -5.41, "asymmetry": 0.0, "isotope": "61Ni", "quadrupole_coupling_size_MHz": 21.2, "highest_NQR_line_MHz": 10.6}, "Ni4": {"Vzz_1e21_V_per_m2": -4.89, "asymmetry": 0.03, "isotope": "61Ni", "quadrupole_coupling_size_MHz": 19.1, "highest_NQR_line_MHz": 9.57}, "Ni5": {"Vzz_1e21_V_per_m2": -5.6, "asymmetry": 0.02, "isotope": "61Ni", "quadrupole_coupling_size_MHz": 21.9, "highest_NQR_line_MHz": 11.0}, "Sn": {"Vzz_1e21_V_per_m2": -0.27, "asymmetry": 0.0}, "Sb1": {"Vzz_1e21_V_per_m2": 0.26, "asymmetry": 0.0, "Vzz_axis": "along c", "isotope": "121Sb", "quadrupole_coupling_size_MHz": 3.38, "highest_NQR_line_MHz": 1.01}, "Sb2": {"Vzz_1e21_V_per_m2": 0.34, "asymmetry": 0.0, "Vzz_axis": "along c", "isotope": "121Sb", "quadrupole_coupling_size_MHz": 4.44, "highest_NQR_line_MHz": 1.33}}}, "ground_state": {"method": "r²SCAN", "program": "our DFT code", "energy_above_hull_meV_per_atom": 27, "magnetic_order": "none"}, "notes_on_the_results": {"notes": ["At Sb1, a coarser mesh of k-points changes the gradient by 21%.", "At Sb2, a coarser mesh of k-points changes the gradient by 10%.", "By Löwdin's projections, Sb1's p orbital along the axis of Vzz holds 1.20 electrons, and the two across it 1.20 each on average; Sb2's p orbital along the axis of Vzz holds 1.19 electrons, and the two across it 1.20 each on average. These counts move charge from anions to cations, so they compare only between sites with like neighbours, and to about 0.03 electron. In our tests an imbalance of under 0.2 electron followed the gradient poorly.", "The gradient at Ni1, Ni2, Ni3, Ni4 and Ni5 is less sure than the known error says. In our repeats of gradients over 0.3 × 10²¹ V/m² that passed our other checks, our DFT code's and VASP's sizes differed by over a quarter at 17 of 48 sites of Ni and 12 of 44 of Ir, against 4% of all others.", "At Ni1, Ni2, Ni3, Ni4, Ni5 and Sn, a coarser mesh of k-points may change the gradient by up to a quarter, or by 0.04 × 10²¹ V/m² where it is small."]}, "run_times": {"this_property": ["Our DFT code, r²SCAN single point with electric field gradients (16 atoms, 864 k-points): 36 s on 16 vCPUs (Intel Xeon).", "Our DFT code, r²SCAN single point with electric field gradients (16 atoms, 484 k-points): 94 s on 4 vCPUs (Intel Xeon).", "Our DFT code, r²SCAN single point (16 atoms, 1,014 k-points): 33 s on 16 vCPUs (Intel Xeon).", "Together these used 25 vCPU-minutes."]}}